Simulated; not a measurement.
{"formula": "Ti2Ni2GaSb", "space_group": "I-42d", "property": "point defect", "of": {"defect": "N on Sb's site"}, "method": {"name": "r²SCAN supercell at one k-point, searched from several starting structures in PBEsol, corrected for its size, and set against HSE06's band edges", "program": "VASP 6.6.1, with our DFT code for the band edges and the permittivity, and pydefect 0.10.1 for the correction"}, "notes": ["Charges from +2 to −4 were calculated, in a supercell of 60 atoms whose images lie 10.8 Å apart. There, at one mean-value k-point, away from Γ, VASP relaxed 30 defect structures with PBEsol, and then, with r²SCAN, the best at each charge that the defect held. A relaxation stops, often at its first step in the second functional, once it is predicted to gain under 4 meV more in the first or 8 meV in the second, and that gain is counted. One that runs out of steps may have up to 50 meV left. The size correction (after Kumagai and Oba) uses a static permittivity of 28 to 29 by axis.", "N₂ is taken as no richer than at 1000 K and 1 bar, and all else is at 0 K.", "The remaining notes are on the crystal's structure and ground state.", "In an intermetallic compound, boride, carbide or silicide of a transition metal, the gap in r²SCAN can be too wide as well as too narrow."], "caution": "Some of these results are doubtful; see the notes after them.", "values": {"host_band_gap_eV": 0.71, "stable_charges": [0, -1], "further_charges_may_be_stable": true, "transition_levels": [{"charges": "0/-1", "above_valence_band_eV": 0.51, "below_conduction_band_eV": 0.2}], "formation_energy_with_fermi_level_at_valence_band_top_eV": {"+2": 6.34, "0": 6.09, "-1": 6.6, "-3": 8.21, "-4": 9.16}, "formation_energy_with_fermi_level_in_mid_gap_eV": 6.09, "growth_for_these_energies": {"favours_the_defect": "most", "chemical_potentials_from_elements_at_0_K_eV": {"N": -3.03, "Sb": -0.83}, "in_equilibrium_with": ["solid Ni₂TiGa from the Materials Project", "solid TiN from the Materials Project"]}, "unpaired_electrons": {"0": 0, "-1": 1}, "capture_of_a_carrier": {"charge_before": -1, "captures": "hole", "zero_phonon_line_eV": 0.51, "relaxation_energy_eV": 0.13, "mean_phonon_energy_meV": 25, "huang_rhys_factor": null, "classical_barrier_to_nonradiative_capture_eV": 0.26, "emission_peak_if_radiative_eV": 0.38, "emission_width_at_300_K_eV": 0.2}}, "structure": {"cell": {"a": 5.783, "c": 11.537}, "sites": [["Ti", "8c", 0, 0, 0.2422], ["Ni", "8d", 0.2453, 0.25, 0.125], ["Ga", "4a", 0, 0, 0], ["Sb", "4b", 0, 0, 0.5]], "relaxed_in": "r²SCAN", "starting_structure": "a calculated one from the Open Quantum Materials Database"}, "ground_state": {"method": "r²SCAN", "program": "our DFT code", "energy_above_hull_meV_per_atom": 0, "magnetic_order": "none"}, "notes_on_the_results": {"notes": ["Aligned by the mean electrostatic potential, HSE06's valence-band top lies 0.16 eV below r²SCAN's, and its conduction-band bottom 0.06 eV below r²SCAN's, whose gap is 0.61 eV with the supercell's settings. These values leave out spin–orbit coupling, which hardly changes the ground state's gap. Unless it is said below, a deep level stays put while those edges move, so its depth changes by that edge's shift.", "No positive state was found to be stable in the gap (though the crossing (+2/0) lies only 0.13 eV inside the valence band).", "At a charge of 0, it has 3 Ti at 2.11 to 2.56 Å and 3 Ni at 2.22 to 2.29 Å, where Sb had 4 Ni at 2.52 Å and 6 Ti at 2.89 to 2.97 Å (of which 3 Ti are now 3.28 to 3.44 Å away and 1 Ni is now 3.29 Å away), and lies 0.8 Å off the site. At a charge of −1, with one unpaired electron and 74% of the atoms' spin on four Ti, it has 3 Ti at 1.95 to 2.24 Å and 2 Ni at 2.00 to 2.53 Å, where Sb had 4 Ni at 2.52 Å and 6 Ti at 2.89 to 2.97 Å (of which 3 Ti are now 3.39 to 3.91 Å away and 2 Ni are now 2.74 to 3.64 Å away), and lies 1.1 Å off the site, and one Ti atom has moved 0.7 Å towards the defect's site.", "At a charge of −4 it or the atoms near it can rearrange, but the best such structure that was found misses being stable by 0.43 eV where it comes nearest: it has 3 Ti at 1.95 to 2.14 Å and 2 Ni at 1.99 to 2.50 Å, where Sb had 4 Ni at 2.52 Å and 6 Ti at 2.89 to 2.97 Å (of which 3 Ti are now 3.41 to 3.99 Å away and 2 Ni are now 3.02 to 3.78 Å away), and lies 1.3 Å off the site, and one Ti atom has moved 0.8 Å towards the defect's site.", "At a charge of −1 the defect can capture a hole from the valence-band top, which frees 0.51 eV. The atoms then move, by 8.5 amu^½ Å in mass-weighted distance, and give 0.13 eV to phonons, so the emission peaks at 0.38 eV. By the forces that set off that motion, the phonons' mean energy is 25 meV, and so the Huang–Rhys factor is 5.3. That makes the band 0.14 eV wide at half its height in the cold, and 0.20 eV at 300 K. The two states' parabolas cross 0.26 eV up, which is the classical barrier to capture without light. Any error in HSE06's gap passes into these energies. Stiff modes rule the phonons' mean energy, and far softer ones the atoms' motion, so that Huang–Rhys factor can't be trusted. In our tests in GaN, this method's emission peaks were 0.15 to 0.9 eV too low.", "These further numbers aren't settled. States at a charge of +1 and −2 aren't counted, since a carrier is too loosely held for this method to be trusted on its energy. If they are counted, then by r²SCAN's own states, at +2, +1, 0, −1, −2, −3 and −4, (+1/0) lies 0.11 eV above the valence-band top, and (−1/−2) lies 0.03 eV below the conduction-band bottom. A carrier in a wide orbital is counted from its band edge there, and moves with it from r²SCAN to HSE06. The energy of so spread an electron depends on the cell. At its one k-point, the perfect crystal's lowest empty level lies 0.12 eV above the conduction-band bottom. The energy of so spread a hole depends on the cell. At its one k-point, the perfect crystal's highest filled level lies 0.16 eV below the valence-band top.", "At a charge of +2 and −3, where it isn't stable, the last carriers may be the band's own, which only so small a cell holds near the defect. The size correction reaches 1.8 eV, so the energy at a charge of −4 is less sure. An electron that might trap itself beside it wasn't sought. Only the nearest neighbours are listed, so longer bonds may be left out."], "on_the_method": {"known_error": "This sort of defect wasn't checked systematically, but donors' levels deeper than 0.1 eV were 0.4 eV from measured ones on average, and anion vacancies' 0.6 eV; formation energies were 0.5 eV off for Schottky and Frenkel pairs, nearly all in halides, and a like calculation of neutral oxygen vacancies was 0.8 eV off."}}, "run_times": {"this_property": ["Our DFT code, r²SCAN single point (12 atoms, 75 k-points): 10 s on 4 vCPUs (AMD EPYC).", "Our DFT code, HSE06 single point with band energies (12 atoms, 75 k-points, bands at 2 k-points): 1.9 min on 16 vCPUs (AMD EPYC).", "Our DFT code, r²SCAN single point with band energies (12 atoms, 5×5×5 k-mesh, bands at 4 k-points): 13 s on 4 vCPUs (AMD EPYC).", "Our DFT code, r²SCAN DFPT Γ-point phonons, permittivity and Born charges with their ground state (12 atoms, 200 k-points, further k-points of its own for the field's response): 89 s on 16 vCPUs (AMD EPYC).", "pydefect, finite-size charge corrections, 35 runs: 2 to 3 s each on 4 vCPUs, summing to 79 s.", "Its runs, timed or not, include those on the perfect crystal, and any on an element, but not those behind its hull of competing phases."]}}